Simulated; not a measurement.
{"formula": "BaCaSnBr6", "space_group": "P4_2nm", "property": "relaxed structure and formation energy", "method": {"name": "r²SCAN+rVV10", "program": "dft"}, "notes": ["A learned potential took the relaxation's first steps, and DFT finished it. No distortion of lower symmetry was looked for, except any that an order of spins or orbitals brings, so the crystal may be unstable against one.", "The values with spin–orbit coupling rest on a further run, with no atom moved. All the others leave it out.", "The hull is built from a list of measured and predicted phases of these elements, in the same method. Most of those were relaxed by a learned potential and then loosely by DFT, which in a few left the potential's cell as it was.", "A label such as Br1 counts that element's sites, in the structure's order.", "The formation energy is relative to bcc Ba, fcc Ca, grey Sn and solid Br₂.", "Our list of phases has no other structure of this formula, so none was compared.", "The gap of a halide in r²SCAN+rVV10 is typically 25 to 35% too narrow, by our tests.", "With spin–orbit coupling a gap in r²SCAN+rVV10 is usually too narrow, so it needn't be nearer the real one than the gap without."], "structure": {"cell": {"a": 7.038, "c": 13.724}, "sites": [["Ba", "2a", 0, 0, 0], ["Ca", "2a", 0, 0, 0.3332], ["Sn", "2a", 0, 0, 0.6676], ["Br", "4c", 0.1831, 0.1831, 0.4962], ["Br", "4c", 0.2019, 0.2019, 0.1814], ["Br", "4c", 0.2087, 0.2087, 0.8231]], "relaxed_in": "r²SCAN+rVV10", "before_relaxation": {"source": "a calculated one from the Alexandria database", "space_group": "P4_2nm", "cell": {"a": 7.159, "c": 13.91}, "sites": [["Ba", "2a", 0, 0, 0], ["Ca", "2a", 0, 0, 0.3336], ["Sn", "2a", 0, 0, 0.6681], ["Br", "4c", 0.1819, 0.1819, 0.497], ["Br", "4c", 0.2009, 0.2009, 0.1816], ["Br", "4c", 0.2082, 0.2082, 0.8235]]}}, "values": {"formation_energy_eV_per_atom": -1.813, "energy_above_hull_meV_per_atom": 83, "cohesive_energy_eV_per_atom": 3.68, "band_gap_eV": 3.67, "gap_is_direct": true, "least_direct_gap_eV": 3.67, "density_g_per_cm3": 3.79, "volume_Å3_per_atom": 37.77, "magnetic_order": "none", "formation_energy_with_spin_orbit_eV_per_atom": -1.806, "band_gap_with_spin_orbit_eV": 3.52, "least_direct_gap_with_spin_orbit_eV": 3.52, "dimensions_of_bonding": 3, "is_polar": true, "nearest_neighbours_Å": {"Ca–Br": 2.89, "Sn–Br": 2.97, "Ba–Br": 3.15}, "neighbours": {"Ba": "6 Br (2 at 3.15, 2 at 3.19 and 2 at 3.20 Å) [BaBr₆ octahedron, angles 78 to 101°]", "Ca": "6 Br (2 at 2.89 and 4 at 2.90 Å) [CaBr₆ octahedron, angles 78 to 97°]", "Sn": "6 Br (2 at 2.97 and 4 at 2.98 Å) [SnBr₆ octahedron, angles 76 to 98°]", "Br1": "1 Ca at 2.89 Å, 1 Sn at 2.98 Å and 1 Ba at 3.15 Å", "Br2": "1 Ca at 2.90 Å, 1 Sn at 2.97 Å and 1 Ba at 3.20 Å", "Br3": "1 Ca at 2.90 Å, 1 Sn at 2.98 Å and 1 Ba at 3.19 Å"}, "lowest_mixture_of_other_formulas": [{"formula": "BaBr2", "space_group": "Pnma", "share_of_atoms": 0.333, "formation_energy_eV_per_atom": -2.556, "structure_is_from": "the Materials Project"}, {"formula": "SnBr2", "space_group": "Pnma", "share_of_atoms": 0.333, "formation_energy_eV_per_atom": -0.832, "structure_is_from": "the Materials Project"}, {"formula": "CaBr2", "space_group": "R-3m", "share_of_atoms": 0.333, "formation_energy_eV_per_atom": -2.298, "structure_is_from": "Alexandria"}], "energy_above_that_mixture_meV_per_atom": 83}, "notes_on_the_results": {"notes": ["Through its 6 Br, Ba shares edges with 1 Ca and 1 Sn, and corners with 4 Ca and 4 Sn. Through its 6 Br, Ca shares edges with 1 Ba and 1 Sn, and corners with 4 Ba and 4 Sn. Through its 6 Br, Sn shares edges with 1 Ba and 1 Ca, and corners with 4 Ba and 4 Ca.", "The CaBr₂ in the mixture lies 7 meV per atom below a measured form, which is in space group Pnnm (COD 4031227).", "No moments survive from a start with parallel spins.", "The band gap is direct, at R."], "on_the_method": {"known_error": "On compounds with a large volume per atom in our tests, it missed measured formation enthalpies by 0.06 eV per atom and volumes by 1.7% on average. Its competing phases and elements may have used any of our builds. Put on one zero, their energies agreed within 0.13 meV per atom in nine of ten, but about one magnetic run in fifty ended in another state."}}, "run_times": {"relaxation_and_ground_state": ["The learned potential PET-MAD, first guess at the structure, which DFT may not use (18 atoms): 12 s on 4 vCPUs (Intel Xeon).", "r²SCAN+rVV10 single point, 2 runs (18 atoms): 17 s (8 k-points) and 38 s (16 k-points, spin-polarised) on 4 vCPUs (Intel Xeon).", "r²SCAN+rVV10 relaxation, 2 runs (18 atoms): 6 s (16 k-points, 5 steps) and 18 s (64 k-points, 2 steps) on 16 vCPUs.", "r²SCAN+rVV10 single point with band energies, 2 runs (18 atoms, 16 k-points): 18 s (bands at 22 k-points) and 23 s (bands at 14 k-points) on 16 vCPUs (Intel Xeon).", "r²SCAN+rVV10+SOC single point with band energies, 2 runs (18 atoms, 8 k-points): 26 s (with a search for the band edges over many further k-points) and 53 s (bands at 8 k-points) on 16 vCPUs (Intel Xeon).", "Together these used 43 vCPU-minutes."]}}